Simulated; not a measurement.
{"formula": "AuGa2", "space_group": "Fm-3m", "property": "relaxed structure and ground state", "method": {"name": "revPBE", "program": "dft", "in_general": "The crystal is relaxed with density functional theory in a plane-wave PAW code, using revPBE, a GGA functional, with spin. DFT starts from a learned potential's guess (PET-MAD or PET-OMat) where that lies near the starting structure, and from the starting structure too where the guess goes far. A few collinear magnetic orders are tried wherever a moment survives, and the relaxation keeps the starting symmetry unless such an order lowers it. All this is at 0 K, for perfectly ordered crystals, without zero-point energy, spin–orbit coupling, a Hubbard U or long-range dispersion forces."}, "values": {"volume_Å3_per_atom": 20.44, "density_g_per_cm3": 9.11, "formation_energy_eV_per_atom": -0.24, "band_gap_eV": 0.0, "magnetic_order": "none"}, "structure": {"cell": {"a": 6.26}, "sites": [["Au", "4a", 0, 0, 0], ["Ga", "8c", 0.25, 0.25, 0.25]], "relaxed_in": "revPBE", "starting_structure": "a measured one from the Crystallography Open Database", "before_relaxation": {"space_group": "Fm-3m", "cell": {"a": 6.063}, "sites": [["Au", "4a", 0, 0, 0], ["Ga", "8c", 0.25, 0.25, 0.25]]}}, "measured": ["Measured at an unlisted temperature: a = 6.063 Å (Wyckoff, Crystal Structures, volume 1, 1963; COD 9009000). The relaxed volume is 10.1% larger."], "notes_on_the_results": {"notes": ["Relaxed AuGa₂: space group Fm-3m, 3 atoms in the primitive cell, 20.44 Å³ per atom, 9.11 g/cm³", "Neighbours: Au has 8 Ga at 2.71 Å [cube]. Ga has 4 Au at 2.71 Å and 6 Ga at 3.13 Å.", "Formation energy: −0.240 eV per atom, from fcc Au (space group Fm-3m) and α-Ga (space group Cmce).", "Magnetism: no moments. No lower state came from starting with parallel spins.", "Band gap (revPBE): none, so it is a metal. The density of states at the Fermi level, averaged over about 0.1 eV, is 0.34 per eV per atom."]}, "run_times": {"this_calculation": ["revPBE single point, 4 runs (3 atoms): from 3 s (6×6×6 k-mesh, spin-polarised) to 5 s (8×8×8 k-mesh, spin-polarised, light settings) on 4 vCPUs (AMD EPYC), summing to 16 s.", "revPBE relaxation, 2 runs (3 atoms, 5 steps): 4 s (9×9×9 k-mesh) and 6 s (15×15×15 k-mesh) on 4 vCPUs (AMD EPYC).", "revPBE single point with band energies (3 atoms, 9×9×9 k-mesh, bands at 132 k-points): 3 s on 4 vCPUs (AMD EPYC).", "Together these used 1.9 vCPU-minutes."]}}